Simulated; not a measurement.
{"material": "amorphous SiO₂/largely crystalline HfO₂ with an oxide layer of 50% Ga and 50% In", "family": "dipole layers between amorphous silica and largely crystalline hafnia", "design": {"dopant": "Ga", "codopant": "In", "share": 50}, "added_cations_1e14_per_cm2": {"Ga": 3.63, "In": 3.63}, "method": "Learned potentials made this structure. NEP89 quenched the two films, and PET-MAD relaxed them, and then, with every mass set to 25 u, melted the middle of the stack at 5000 K, held it at 3200 K for 4.5 ps, cooled it to 1400 K in 9 ps and then to 100 K, and relaxed it. r²SCAN at 500 eV (PAW, Γ point, dipole correction) then relaxed it for up to 12 steps, towards 0.12 eV/Å. Atoms tagged 0 stayed where the potentials put them, and those tagged 2 moved as one body. The undoped stacks' and crystalline oxides' values were calculated beforehand in the DFT code, with the same PAW files. A threshold shift is the vacuum step of a blank, which is the same stack with a layer of HfO₂, less this stack's.", "check_against_measurements": "This method missed its check: for six elements, differences between mean shifts were 0.32 V off, where 0.25 was allowed and predicting no change gives 0.44. That supports a large change's direction, and not its size. The other quantities are unchecked. No measured shift was compared for Ga. No measured shift was compared for In.", "limits": "There is no silicon channel, gate metal or fixed charge, and the layer was put at the interface by hand. The potentials have no explicit long-range electrostatics. PET-MAD's energies favour large dipoles more than r²SCAN's do, so it probably exaggerates differences between layers. The slab's free faces can set its gap. The melt's height is fixed by an assumed volume for each oxide, which the added thickness mostly repeats.", "note": "This is one small glass. Its step scatters from glass to glass by 0.6 to 1.2 V, depending on the layer, so only the mean of many is a prediction. A state's shares are as the DFT code divides it among the atoms, and another division would give other shares.", "zero_of_the_shifts": "The blank only adds HfO₂ to HfO₂, which should shift nothing, yet its vacuum step lies 0.26 ± 0.05 V from that of the stack with no layer, for an unknown cause. So the zero of these shifts is unsure by about that much, and those from the blank were mostly more negative than the measured ones. This layer's mean shift is negative from the blank and positive from the stack with no layer, so the calculation doesn't show which way it moves a threshold.", "threshold_shift_of_all_cells_V": {"mean": -0.091, "standard_error": 0.069, "cells": 128, "mean_from_the_stack_with_no_layer": 0.173}, "r2SCAN": {"vacuum_step_hafnia_less_silica_eV": -1.989, "slab_gap_eV": 3.227, "highest_filled_state_shares": {"O": 0.95, "Si": 0.0, "Hf": 0.03, "Ga": 0.01, "In": 0.0}, "lowest_empty_state_shares": {"O": 0.53, "Si": 0.01, "Hf": 0.09, "Ga": 0.04, "In": 0.33}, "threshold_shift_V": 0.363, "largest_force_left_eV_per_angstrom": 0.109, "dopants": {"Ga": {"effective_coordination_number": 4.21, "oxygen_bond_angstrom": 1.867, "share_of_its_oxygens_on_Si": 0.15, "share_of_its_oxygens_on_Hf": 0.77}, "In": {"effective_coordination_number": 4.42, "oxygen_bond_angstrom": 2.115, "share_of_its_oxygens_on_Si": 0.56, "share_of_its_oxygens_on_Hf": 0.56}}, "Si_O_Si_bridges": 42, "oxygens_on_one_Si": 13, "O_O_bonds": 0}, "structure_from_the_learned_potentials": {"cell_angstrom": [10.5, 10.5, 29.0], "elements": "O Si O O O O O O O O O O O Si Si Si O O Si Si O O O O Si Si O Si Si O Si O Si O O O O Si O Si Si O O O Si O O O O O Si O O O O O O O Si O Si O Si O O Si Si Si Si O O O O Hf O O O Hf O O O Hf O O Hf O O Hf Hf O O Hf O O O O Hf O O O O Hf Hf O Hf O Hf Hf O Hf O O O Hf O O Hf O O Hf O O O Hf Hf O Hf O O O O Hf Hf O O Hf O O O O O Hf O O O O O O Ga O O In Ga Ga O In O O O O Ga In O In", "tags": "10011000111011110011001000001110011011000111110101101001111000011100110012112122211122112221111112212122222121121222112122112111221221122111222111111111111111111111", "positions_angstrom": [[10.498, 8.19, 12.7], [8.002, 7.991, 6.191], [7.133, 3.147, 7.562], [7.996, 6.437, 9.453], [9.576, 5.945, 11.592], [8.863, 3.274, 5.654], [6.727, 7.056, 5.804], [1.797, 2.548, 8.641], [7.904, 7.415, 12.618], [6.246, 5.334, 10.769], [3.12, 8.025, 9.999], [3.029, 1.208, 6.727], [9.864, 4.666, 16.317], [5.176, 10.383, 12.312], [0.364, 5.075, 11.114], [6.452, 1.103, 16.386], [7.755, 9.486, 5.529], [6.931, 1.698, 5.305], [4.736, 4.569, 11.793], [2.601, 0.763, 13.836], [6.109, 5.636, 7.937], [7.339, 0.576, 7.666], [0.05, 4.088, 9.905], [2.779, 5.827, 8.543], [5.842, 5.8, 6.35], [6.678, 1.872, 8.432], [9.803, 2.257, 8.11], [6.895, 0.259, 6.107], [4.466, 8.869, 9.631], [4.465, 8.578, 16.035], [0.855, 8.776, 13.94], [10.271, 7.116, 8.322], [10.006, 3.238, 6.791], [2.157, 3.186, 17.385], [5.264, 3.091, 11.314], [5.298, 10.439, 6.109], [3.914, 5.614, 10.852], [6.671, 2.305, 11.404], [10.113, 4.796, 7.237], [2.876, 5.554, 6.943], [8.895, 7.682, 8.981], [7.161, 1.875, 9.929], [7.945, 3.182, 11.947], [4.799, 9.948, 10.785], [9.281, 7.612, 11.834], [1.714, 2.114, 13.461], [8.03, 8.326, 7.776], [5.622, 4.956, 13.158], [1.516, 6.285, 6.358], [2.819, 0.782, 15.442], [1.999, 3.736, 13.387], [4.183, 9.732, 8.275], [6.443, 0.932, 12.242], [0.881, 2.665, 6.142], [4.234, 6.1, 6.219], [9.261, 8.409, 10.394], [3.965, 0.745, 12.997], [1.681, 10.032, 13.343], [2.835, 6.438, 10.025], [3.01, 3.944, 6.75], [10.464, 6.344, 6.898], [6.355, 4.455, 5.535], [4.367, 0.51, 7.313], [1.44, 6.198, 10.804], [0.097, 1.597, 10.65], [6.391, 6.261, 9.426], [2.219, 2.569, 7.061], [7.271, 3.165, 5.949], [0.317, 2.55, 9.375], [5.624, 7.714, 9.489], [9.401, 7.14, 5.892], [5.075, 1.674, 8.215], [5.503, 0.755, 17.691], [9.162, 10.184, 23.267], [9.345, 6.31, 18.505], [9.877, 10.201, 18.242], [5.662, 8.72, 21.873], [9.26, 4.891, 19.846], [2.162, 0.943, 21.687], [2.163, 3.469, 21.875], [7.412, 0.978, 23.643], [9.197, 10.285, 16.313], [7.931, 4.289, 14.41], [1.41, 4.85, 19.511], [7.411, 7.602, 22.163], [3.91, 6.228, 23.634], [5.93, 2.368, 15.525], [8.82, 3.027, 15.759], [2.162, 10.186, 23.268], [3.913, 9.036, 23.694], [9.16, 0.938, 21.684], [5.941, 0.068, 19.742], [7.11, 1.959, 19.887], [5.476, 9.065, 13.137], [4.623, 4.731, 18.874], [7.312, 4.962, 19.931], [5.954, 4.514, 15.149], [3.912, 0.978, 23.638], [2.162, 8.719, 21.876], [7.051, 10.23, 15.654], [5.663, 6.195, 21.682], [8.196, 6.191, 16.747], [3.912, 2.353, 22.168], [9.162, 3.464, 21.878], [5.662, 4.937, 23.264], [7.409, 3.788, 23.693], [3.91, 7.604, 22.165], [9.192, 1.272, 19.402], [7.411, 9.036, 23.69], [3.925, 9.599, 17.783], [3.58, 2.417, 19.966], [0.413, 3.785, 23.693], [9.191, 3.224, 18.864], [5.663, 10.187, 23.267], [9.164, 8.715, 21.875], [0.409, 6.226, 23.643], [9.051, 8.394, 19.064], [3.816, 7.168, 20.043], [9.165, 6.188, 21.682], [1.988, 6.767, 19.285], [2.156, 6.192, 21.684], [3.912, 3.787, 23.693], [0.385, 7.799, 19.971], [3.09, 7.045, 15.986], [0.411, 7.598, 22.168], [1.807, 4.451, 14.79], [5.756, 6.673, 19.476], [5.549, 8.772, 18.755], [0.412, 9.035, 23.695], [7.411, 6.229, 23.635], [4.388, 5.586, 15.671], [2.162, 4.936, 23.266], [7.411, 2.351, 22.169], [8.643, 8.302, 17.047], [3.903, 10.272, 19.805], [0.412, 2.35, 22.167], [5.662, 3.47, 21.873], [7.01, 6.563, 15.14], [7.492, 7.568, 20.118], [0.542, 1.717, 20.054], [5.664, 0.944, 21.686], [9.162, 4.935, 23.267], [0.41, 0.976, 23.639], [7.894, 10.053, 19.678], [1.902, 5.984, 17.262], [7.943, 1.517, 17.03], [2.286, 0.396, 18.04], [7.254, 4.19, 16.854], [2.935, 3.852, 19.012], [0.666, 4.096, 12.413], [9.144, 1.737, 14.253], [9.804, 2.16, 12.417], [2.369, 0.966, 19.802], [1.704, 1.499, 16.719], [10.405, 1.597, 16.457], [7.626, 5.313, 12.497], [10.324, 9.353, 15.054], [1.851, 7.681, 14.588], [2.648, 8.118, 17.8], [3.36, 4.06, 12.66], [1.18, 4.505, 16.509], [6.209, 8.414, 14.85], [6.568, 6.46, 17.739], [6.378, 3.57, 18.736]]}, "structure_after_r2SCAN": {"cell_angstrom": [10.5, 10.5, 29.0], "elements": "O Si O O O O O O O O O O O Si Si Si O O Si Si O O O O Si Si O Si Si O Si O Si O O O O Si O Si Si O O O Si O O O O O Si O O O O O O O Si O Si O Si O O Si Si Si Si O O O O Hf O O O Hf O O O Hf O O Hf O O Hf Hf O O Hf O O O O Hf O O O O Hf Hf O Hf O Hf Hf O Hf O O O Hf O O Hf O O Hf O O O Hf Hf O Hf O O O O Hf Hf O O Hf O O O O O Hf O O O O O O Ga O O In Ga Ga O In O O O O Ga In O In", "tags": "10011000111011110011001000001110011011000111110101101001111000011100110012112122211122112221111112212122222121121222112122112111221221122111222111111111111111111111", "positions_angstrom": [[10.488, 8.293, 12.669], [8.002, 7.991, 6.191], [7.133, 3.147, 7.562], [8.001, 6.444, 9.465], [9.595, 6.031, 11.55], [8.863, 3.274, 5.654], [6.727, 7.056, 5.804], [1.797, 2.548, 8.641], [7.891, 7.514, 12.518], [6.245, 5.336, 10.727], [3.147, 8.05, 10.001], [3.029, 1.208, 6.727], [9.944, 5.126, 16.162], [5.221, 10.453, 12.264], [0.356, 5.13, 11.065], [6.513, 1.472, 16.282], [7.755, 9.486, 5.529], [6.931, 1.698, 5.305], [4.75, 4.598, 11.757], [2.646, 0.86, 13.678], [6.109, 5.636, 7.937], [7.339, 0.576, 7.666], [0.054, 4.123, 9.873], [2.779, 5.827, 8.543], [5.842, 5.8, 6.35], [6.678, 1.872, 8.432], [9.803, 2.257, 8.11], [6.895, 0.259, 6.107], [4.489, 8.89, 9.625], [4.534, 8.922, 15.957], [0.909, 8.915, 13.835], [10.271, 7.116, 8.322], [10.006, 3.238, 6.791], [2.241, 3.555, 17.321], [5.301, 3.115, 11.322], [5.298, 10.439, 6.109], [3.93, 5.649, 10.83], [6.713, 2.339, 11.396], [10.113, 4.796, 7.237], [2.876, 5.554, 6.943], [8.895, 7.682, 8.981], [7.178, 1.902, 9.92], [7.979, 3.221, 11.94], [4.854, 9.988, 10.748], [9.29, 7.697, 11.789], [1.672, 2.12, 13.216], [8.03, 8.326, 7.776], [5.623, 5.05, 13.103], [1.516, 6.285, 6.358], [2.806, 1.02, 15.284], [1.985, 3.748, 13.282], [4.183, 9.732, 8.275], [6.522, 0.954, 12.224], [0.881, 2.665, 6.142], [4.234, 6.1, 6.219], [9.281, 8.471, 10.345], [4.04, 0.892, 12.897], [1.868, 10.037, 13.182], [2.848, 6.467, 10.009], [3.01, 3.944, 6.75], [10.464, 6.344, 6.898], [6.355, 4.455, 5.535], [4.367, 0.51, 7.313], [1.451, 6.239, 10.781], [0.075, 1.642, 10.664], [6.394, 6.282, 9.403], [2.219, 2.569, 7.061], [7.271, 3.165, 5.949], [0.312, 2.568, 9.372], [5.645, 7.737, 9.472], [9.401, 7.14, 5.892], [5.075, 1.674, 8.215], [5.548, 1.121, 17.564], [9.253, 10.66, 23.08], [9.428, 6.747, 18.332], [9.934, 10.602, 17.968], [5.753, 9.196, 21.686], [9.38, 5.323, 19.673], [2.253, 1.419, 21.5], [2.254, 3.944, 21.688], [7.504, 1.453, 23.455], [9.278, 10.752, 16.001], [8.02, 4.5, 14.302], [1.397, 5.269, 19.409], [7.502, 8.078, 21.976], [4.002, 6.704, 23.447], [5.948, 2.738, 15.464], [8.9, 3.432, 15.747], [2.254, 10.661, 23.081], [4.004, 9.512, 23.507], [9.251, 1.414, 21.496], [6.03, 0.502, 19.584], [7.201, 2.418, 19.707], [5.454, 9.142, 13.123], [4.647, 5.202, 18.748], [7.425, 5.401, 19.793], [5.993, 4.848, 15.085], [4.004, 1.454, 23.451], [2.254, 9.194, 21.689], [7.093, 10.614, 15.526], [5.754, 6.67, 21.494], [8.289, 6.601, 16.592], [4.003, 2.829, 21.98], [9.253, 3.939, 21.691], [5.753, 5.413, 23.076], [7.5, 4.264, 23.506], [4.002, 8.08, 21.978], [9.278, 1.712, 19.116], [7.502, 9.512, 23.503], [3.972, 9.983, 17.672], [3.677, 2.858, 19.804], [0.504, 4.261, 23.506], [9.299, 3.686, 18.633], [5.754, 10.662, 23.08], [9.255, 9.191, 21.688], [0.5, 6.702, 23.456], [9.124, 8.843, 18.817], [3.889, 7.632, 19.875], [9.257, 6.663, 21.495], [2.052, 7.184, 19.157], [2.248, 6.668, 21.497], [4.004, 4.263, 23.506], [0.462, 8.253, 19.788], [3.176, 7.393, 15.905], [0.503, 8.074, 21.981], [1.773, 4.291, 14.751], [5.842, 7.15, 19.31], [5.632, 9.185, 18.618], [0.504, 9.51, 23.507], [7.503, 6.705, 23.447], [4.398, 5.891, 15.562], [2.253, 5.412, 23.079], [7.502, 2.826, 21.981], [8.656, 8.683, 16.798], [3.99, 10.703, 19.665], [0.504, 2.826, 21.98], [5.753, 3.946, 21.685], [7.039, 6.797, 15.007], [7.589, 8.035, 19.931], [0.618, 2.127, 19.843], [5.756, 1.42, 21.499], [9.253, 5.411, 23.08], [0.501, 1.451, 23.451], [7.993, 10.507, 19.474], [2.023, 6.296, 17.162], [7.997, 1.886, 16.948], [2.368, 0.793, 17.888], [7.344, 4.56, 16.759], [2.968, 4.297, 18.899], [0.64, 4.181, 12.383], [9.126, 1.822, 14.351], [9.803, 2.2, 12.454], [2.452, 1.405, 19.627], [1.809, 1.902, 16.559], [10.497, 2.08, 16.395], [7.639, 5.401, 12.392], [10.455, 9.682, 14.897], [1.822, 7.783, 14.538], [2.673, 8.505, 17.66], [3.362, 4.089, 12.606], [1.243, 4.838, 16.414], [6.308, 8.713, 14.861], [6.641, 6.852, 17.584], [6.402, 4.047, 18.64]]}, "run_times": ["melt and quench of 2 cells with the learned potential PET-MAD, 64 runs (164 atoms): 2,065 to 4,685 s each on 4 vCPUs (AMD EPYC, Intel Xeon).", "r²SCAN relaxation, 128 runs (164 atoms): 97 to 764 s each on 16 vCPUs (AMD EPYC, Intel Xeon).", "HSE06 single point, 4 runs (164 atoms): 404 to 773 s each on 16 vCPUs (AMD EPYC, Intel Xeon)."]}